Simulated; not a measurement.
{"formula": "Dy2OS2", "space_group": "Pnma", "property": "point defect", "of": {"defect": "F on O's site"}, "method": {"name": "r²SCAN supercell at one k-point, searched from several starting structures in PBEsol, relaxed in VASP, given its energies by single points in our DFT code, corrected for its size, and set against HSE06's band edges", "program": "VASP 6.6.1 for the supercells' structures, with our DFT code for their energies, our DFT code for the band edges and the permittivity, and pydefect 0.10.1 for the correction", "known_error": "Twenty donors' levels were 0.15 eV from measured ones on average, but the seven deeper than 0.1 eV were 0.4 off and the worst 1.4; formation energies were 0.5 eV off for Schottky and Frenkel pairs, nearly all in halides, and a like calculation of neutral oxygen vacancies was 0.8 eV off. All those tests but the oxygen vacancies' had VASP's energies for the supercells, and not our DFT code's. The cells weren't relaxed again in our DFT code, which would usually change the energies only slightly."}, "notes": ["Charges from +1 to −1 were calculated, in a supercell of 80 atoms whose images lie 10.1 Å apart. There, at one mean-value k-point, away from Γ, VASP relaxed ten defect structures with PBEsol, and then, with r²SCAN, the best at each charge that the defect held. A relaxation stops, often at its first step in the second functional, once it is predicted to gain under 4 meV more in the first or 8 meV in the second, and that gain is counted. One that runs out of steps may have up to 50 meV left. The size correction (after Kumagai and Oba) uses a static permittivity of 15.3 to 18.1 by axis.", "Aligned by the mean electrostatic potential, HSE06's valence-band top lies 0.41 eV below r²SCAN's, and its conduction-band bottom 0.14 eV above r²SCAN's, whose gap is 2.58 eV with the supercell's settings. The 4f electrons of Dy are held in the core, so any band edge, level or trapping that they would bring is left out. Unless it is said below, a deep level stays put while those edges move, so its depth changes by that edge's shift.", "The remaining notes are on the crystal's structure and ground state.", "Dy is calculated as trivalent, with its 4f electrons held in the core, so their moment and levels are left out. Its PAW file is pslibrary's, regenerated with an added f projector that was set by agreement with VASP.", "The gap in r²SCAN is usually too narrow, but the 4f levels that are left out, above all Pr's and Tb's, can really lie inside a wide gap, and make the real one narrower still."], "caution": "Some of these results are doubtful; see the notes after them.", "values": {"host_band_gap_eV": 3.13, "stable_charges": [1, 0], "further_charges_may_be_stable": true, "transition_levels": [{"charges": "+1/0", "above_valence_band_eV": null, "below_conduction_band_eV": null}], "formation_energy_with_fermi_level_at_valence_band_top_eV": {"+1": -2.47, "0": null}, "formation_energy_with_fermi_level_in_mid_gap_eV": -0.9, "growth_for_these_energies": {"favours_the_defect": "most", "chemical_potentials_from_elements_at_0_K_eV": {"F": -5.42, "O": -5.49}, "in_equilibrium_with": ["the phases into which the crystal would decompose, in its place", "solid Dy₂O₂S from the Materials Project", "solid Dy₂S₃ (structure by analogy)", "solid Dy₅S₇ from the Materials Project", "solid DySF (structure by analogy)"]}, "unpaired_electrons": {"+1": 0, "0": 1}}, "structure": {"cell": {"a": 15.536, "b": 3.796, "c": 6.727}, "sites": [["Dy", "4c", 0.0408, 0.25, 0.2054], ["Dy", "4c", 0.1645, 0.25, 0.7557], ["O", "4c", 0.0307, 0.25, 0.8689], ["S", "4c", 0.3187, 0.25, 0.5454], ["S", "4c", 0.4004, 0.25, 0.0133]], "relaxed_in": "r²SCAN", "starting_structure": "a measured one from the Crystallography Open Database"}, "ground_state": {"method": "r²SCAN", "program": "our DFT code", "energy_above_hull_meV_per_atom": 12, "magnetic_order_without_4f_moments": "none"}, "notes_on_the_results": {"notes": ["The formation energies and levels are from single points in our DFT code with r²SCAN, at the same k-point, on the structures that VASP relaxed: the perfect cell's and the defect's at charges of +1, 0 and −1, and also as the trapped electron distorts it. The elements' energies are our DFT code's too, as the chemical potentials are. The structures, the spins and the orbitals that decide which states count are VASP's. So are r²SCAN's own gap and band edges above. Our DFT code holds the 4f electrons of Dy in the core too, with an f projector that was set by agreement with VASP.", "It isn't known whether the defect can turn negative.", "At a charge of +1, it has 4 Dy at 2.37 to 2.41 Å and 2 O at 2.72 Å, where O had 4 Dy at 2.21 to 2.27 Å and 2 O at 2.76 Å. At a charge of 0 the defect has the localised electron. 28% of its orbital is on one Dy, with 28% in all on two more Dy nearby. The first Dy's bond to O, of 2.21 Å, hardly changes, and its 5 bonds to S, of 2.71 to 2.78 Å, lengthen by between 0.01 and 0.04 Å.", "These energies put the crystal 12 meV per atom above its competing phases of other formulas, which is within the functional's error, so it is taken as level with them, which narrows the chemical potentials' range or fixes them.", "At a charge of −1 the extra electrons spread widely from each of the search's usual starting structures that settled in PBEsol, whose conduction band lies too low. So four distorted starting structures were relaxed again at a k-point where that band lies 0.08 eV higher. None gave a settled structure with those electrons localised in the gap. A DX centre isn't ruled out.", "These further numbers aren't settled. The distortion that traps the electron costs 0.33 eV, so that its light would peak at 2.76 eV.", "At a charge of 0 the electron is loosely trapped. In our tests such ones came out up to 1.1 eV deeper than in HSE06, so that charge's energy and levels aren't settled.", "These numbers aren't settled, and are only for information. With the Fermi level at the valence-band top, the formation energy came out at 0.62 eV at a charge of 0. A localised carrier's energy is from an orbital of the distorted cell without it, and moves with its band edge from r²SCAN to HSE06. Counted from the valence-band top, the runs put the level (+1/0) at 3.09 eV.", "F₂ and O₂ are taken as no richer than at 1000 K and 1 bar, and all else is at 0 K. With the Fermi level less than 2.47 eV above the valence-band top its energy is below zero, so it would form until it had pushed the Fermi level back.", "Only the nearest neighbours are listed, so longer bonds may be left out. HSE06 often makes so wide a gap too narrow, by a few tenths of an eV or, in the widest, by over 2 eV, so levels may lie further from one edge or both than is given, and one just inside the true gap may be missed. The edges' error also passes into the formation energies of charged states, and of those with a shallow or localised carrier.", "Another form of this crystal is 3 meV per atom lower, so this one may be unstable to a distortion that this supercell can't hold."]}, "run_times": {"this_property": ["Our DFT code, r²SCAN single point (20 atoms, 24 k-points): 19 s on 4 vCPUs (Intel Xeon).", "Our DFT code, HSE06 single point (20 atoms, 24 k-points): 2.0 min on 16 vCPUs (AMD EPYC).", "Our DFT code, r²SCAN single point with band energies (20 atoms, 64 k-points, bands at 4 k-points): 28 s on 4 vCPUs (Intel Xeon).", "Our DFT code, r²SCAN DFPT Γ-point phonons, permittivity and Born charges with their ground state (20 atoms, 40 k-points, 384-point k-mesh for the field's response in a reduced basis): 12 min on 16 vCPUs (AMD EPYC).", "pydefect, finite-size charge corrections, 15 runs: 1 to 3 s each on 4 vCPUs, summing to 29 s.", "Our DFT code, r²SCAN single point, 5 runs (80 atoms, 1 k-point): from 16 s (charged cell) to 35 s (spin-polarised) on 16 vCPUs (Intel Xeon), summing to 2.3 min.", "Our DFT code, r²SCAN single point with band energies (20 atoms, 64 k-points, bands at 14 k-points): 18 s on 16 vCPUs (Intel Xeon).", "Its runs, timed or not, include those on the perfect crystal, and any on an element, but not those behind its hull of competing phases."]}}